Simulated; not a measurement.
{"formula": "Na2ZnO2", "space_group": "P2_1/c", "property": "relaxed structure and formation energy", "method": {"name": "r²SCAN", "program": "dft", "known_error": "On oxides and halides in our tests, it missed measured formation enthalpies by 0.07 eV per atom and volumes by 1% on average. Its competing phases and elements may have used any of our builds. Put on one zero, their energies agreed within 0.13 meV per atom in nine of ten, but about one magnetic run in fifty ended in another state."}, "notes": ["A learned potential took the relaxation's first steps, and DFT finished it. No distortion of lower symmetry was looked for, except any that an order of spins or orbitals brings, so the crystal may be unstable against one.", "The hull is built from a list of measured and predicted phases of these elements, in the same method. Most of those were relaxed by a learned potential and then loosely by DFT, which in a few left the potential's cell as it was.", "A label such as Na1 counts that element's sites, in the structure's order.", "The formation energy is relative to bcc Na, hcp Zn and O₂ molecules.", "The gap of an oxide of Zn, Cd, In or tetravalent Sn in r²SCAN is often half the real one."], "values": {"formation_energy_eV_per_atom": -1.542, "energy_above_hull_meV_per_atom": 0, "cohesive_energy_eV_per_atom": 3.4, "band_gap_eV": 2.05, "gap_is_direct": true, "least_direct_gap_eV": 2.05, "density_g_per_cm3": 3.68, "volume_Å3_per_atom": 12.94, "magnetic_order": "none", "dimensions_of_bonding": 3, "is_polar": false, "nearest_neighbours_Å": {"Zn–O": 1.91, "Na–O": 2.29}, "neighbours": {"Na1": "4 O at 2.33 to 2.43 Å [NaO₄, with angles of 98 to 134°]", "Na2": "5 O at 2.29 to 2.63 Å", "Zn": "4 O at 1.91 to 2.08 Å [ZnO₄, with angles of 92 to 121°]", "O1": "1 Zn at 1.91 Å and 6 Na at 2.33 to 2.50 Å", "O2": "3 Zn (1 at 1.95, 1 at 1.99 and 1 at 2.08 Å) and 3 Na (1 at 2.29, 1 at 2.45 and 1 at 2.63 Å)"}, "shortest_distances_of_other_pairs_Å": {"Na–Zn": 2.8, "Zn–Zn": 2.83, "Na–Na": 2.84}, "lowest_mixture_of_other_formulas": [{"formula": "Na10Zn4O9", "space_group": "C2", "share_of_atoms": 0.767, "formation_energy_eV_per_atom": -1.524, "structure_is_from": "the Materials Project"}, {"formula": "Na2Zn2O3", "space_group": "P4_32_12", "share_of_atoms": 0.233, "formation_energy_eV_per_atom": -1.585, "structure_is_from": "the Materials Project"}], "energy_above_that_mixture_meV_per_atom": -4}, "measured": ["Measured on Na2ZnO2 (phase not stated): formation enthalpy -188 kcal/mol (298 K).", "Measured on Na2ZnO2 (phase not stated): formation enthalpy -1.63 eV/atom (298 K)."], "structure": {"cell": {"a": 7.701, "b": 5.951, "c": 5.67, "beta": 95.09}, "sites": [["Na", "4e", 0.0271, 0.2422, 0.0082], ["Na", "4e", 0.3256, 0.6472, 0.9333], ["Zn", "4e", 0.3647, 0.108, 0.8566], ["O", "4e", 0.1489, 0.5345, 0.2529], ["O", "4e", 0.4395, 0.1208, 0.2017]], "relaxed_in": "r²SCAN", "before_relaxation": {"source": "a calculated one from the Materials Project", "space_group": "P2_1/c", "cell": {"a": 7.676, "b": 5.949, "c": 5.673, "beta": 95.07}, "sites": [["Na", "4e", 0.0278, 0.2423, 0.009], ["Na", "4e", 0.3247, 0.6459, 0.9313], ["Zn", "4e", 0.3645, 0.1067, 0.8568], ["O", "4e", 0.1479, 0.5361, 0.252], ["O", "4e", 0.4392, 0.1215, 0.202]]}}, "notes_on_the_results": {"notes": ["Through its 4 O, Na1 shares edges with 5 Na, and corners with 10 Na (Na–O–Na 89 to 166°) and 4 Zn. Through its 5 O, Na2 shares edges with 4 Na and 4 Zn, and corners with 8 Na (Na–O–Na 89 to 166°) and 3 Zn. Through its 4 O, Zn shares edges with 4 Na and 1 Zn, and corners with 7 Na and 4 Zn (Zn–O–Zn 114 to 149°).", "Learned potentials relaxed some other structures of this formula and put them higher, and DFT didn't calculate them, so one may still be lower. The nearest are in space groups Ibam and I4/mmm, and are estimated to lie about 30 and 75 meV per atom higher.", "The relaxed crystal is itself among the listed phases, one from the Materials Project, and the Materials Project or the COD lists a sample in its space group.", "No moments survive from a start with parallel spins.", "The band gap is direct, at Γ."]}, "run_times": {"relaxation_and_ground_state": ["r²SCAN single point, 2 runs (20 atoms): 15 s (160 k-points) and 17 s (36 k-points, spin-polarised) on 4 vCPUs.", "r²SCAN relaxation (20 atoms, 36 k-points, 5 steps): 15 s on 4 vCPUs (Intel Xeon 6975P-C).", "r²SCAN single point with band energies (20 atoms, 36 k-points, bands at 97 k-points): 34 s on 4 vCPUs (Intel Xeon Platinum 8175M).", "r²SCAN single point with band energies (20 atoms, 36 k-points, bands at 5 k-points): 4 s on 16 vCPUs (AMD EPYC).", "Together these used 6.5 vCPU-minutes."]}}